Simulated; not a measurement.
{"formula": "Ni", "space_group": "Fm-3m", "property": "sound speeds, the Debye temperature, and rough estimates of the thermal conductivity", "method": {"name": "Christoffel's equation for sound, starting from the crystal as relaxed in LDA", "program": "dft", "run_in": "LDA", "by_quantity": ["Debye temperature, longitudinal speed of sound, transverse speed of sound: LDA, from the elastic constants"], "in_general": "The elastic constants, from strained cells in the ground state's own method, give the speeds and the Debye temperature. Cahill's model gives the conductivity of a glass, and Slack's formula a rough one for the crystal, with no scattering calculated and the anharmonicity guessed from Poisson's ratio. In our test on 51 measured crystals, with r²SCAN's elastic constants, Slack's was typically off by a factor of 2.6, either way. The ground state's own program gives the stresses. Our own scripts fit the elastic constants to them, and apply the published formulas."}, "structure": {"cell": {"a": 3.424}, "sites": [["Ni", "4a", 0, 0, 0]], "relaxed_in": "LDA", "starting_structure": "a measured one from the Crystallography Open Database"}, "values": {"longitudinal_sound_speed_of_a_polycrystal_in_km/s": 6.49, "shear_sound_speed_of_a_polycrystal_in_km/s": 3.44, "Debye_mean_of_the_sound_speeds_in_km/s": 3.8, "highest_sound_speed_in_any_direction_in_km/s": 6.94, "lowest_sound_speed_in_any_direction_in_km/s": 2.7, "acoustic_impedance_of_a_polycrystal_in_MRayl": 63.0, "Debye_temperature_from_the_elastic_constants_in_K": 525, "least_lattice_thermal_conductivity_at_300_K_by_Cahill's_model_in_W/(m_K)": 1.3, "lattice_thermal_conductivity_at_300_K_by_Slack's_formula_in_W/(m_K)": null}, "notes_on_the_results": {"notes": ["Sound, from the elastic constants by the DFT code's LDA: in a polycrystal 6.49 km/s lengthwise and 3.44 in shear, from a bulk modulus of 255 GPa, a shear modulus of 115 GPa and a density of 9.71 g/cm³. Its acoustic impedance is 63.0 MRayl.", "The three waves' speeds in km/s are 6.00, 4.05 and 4.05 along a. Over all directions they range from 2.70 to 6.94.", "Debye temperature: 525 K, from a mean speed of 3.80 km/s, which is over the single crystal's directions and weights the slowest waves most.", "Cahill's model gives 1.30 W/(m K) at 300 K for the conductivity that its lattice would have as a glass, which is roughly the least that it could have.", "In LDA it is a metal, whose electrons carry and scatter heat, so Slack's estimate is left out."]}, "run_times": {"this_calculation": ["LDA relaxation in a fixed cell for the elastic constants, 2 runs (1 atom, 34×34×34 k-mesh, spin-polarised, 1 step): 18 to 20 s each on 16 vCPUs (AMD EPYC).", "LDA relaxation in a fixed cell for the elastic constants (1 atom, 34×34×34 k-mesh, spin-polarised, 1 step): 7 s on 4 vCPUs (AMD EPYC).", "Together these used 11 vCPU-minutes."]}}